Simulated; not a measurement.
{"material": "amorphous SiO₂/largely crystalline HfO₂ with an oxide layer of 50% Y and 50% Zr", "family": "dipole layers between amorphous silica and largely crystalline hafnia", "design": {"dopant": "Y", "codopant": "Zr", "share": 50}, "added_cations_1e14_per_cm2": {"Y": 3.63, "Zr": 3.63}, "method": "Learned potentials made this structure. NEP89 quenched the two films, and PET-MAD relaxed them, and then, with every mass set to 25 u, melted the middle of the stack at 5000 K, held it at 3200 K for 4.5 ps, cooled it to 1400 K in 9 ps and then to 100 K, and relaxed it. r²SCAN at 500 eV (PAW, Γ point, dipole correction) then relaxed it for up to 12 steps, towards 0.12 eV/Å. Atoms tagged 0 stayed where the potentials put them, and those tagged 2 moved as one body. The undoped stacks' and crystalline oxides' values were calculated beforehand in the DFT code, with the same PAW files. A threshold shift is the vacuum step of a blank, which is the same stack with a layer of HfO₂, less this stack's.", "check_against_measurements": "This method missed its check: for six elements, differences between mean shifts were 0.32 V off, where 0.25 was allowed and predicting no change gives 0.44. That supports a large change's direction, and not its size. The other quantities are unchecked. Measured with Y alone, in other stacks: −0.14 V for 0.1 nm of its oxide, and −0.22 V for 0.7 nm (Zheng et al., IEEE Transactions on Electron Devices, 2022). No measured shift was compared for Zr.", "limits": "There is no silicon channel, gate metal or fixed charge, and the layer was put at the interface by hand. The potentials have no explicit long-range electrostatics. PET-MAD's energies favour large dipoles more than r²SCAN's do, so it probably exaggerates differences between layers. The slab's free faces can set its gap. The melt's height is fixed by an assumed volume for each oxide, which the added thickness mostly repeats.", "note": "This is one small glass. Its step scatters from glass to glass by 0.6 to 1.2 V, depending on the layer, so only the mean of many is a prediction. A state's shares are as the DFT code divides it among the atoms, and another division would give other shares.", "zero_of_the_shifts": "The blank only adds HfO₂ to HfO₂, which should shift nothing, yet its vacuum step lies 0.26 ± 0.05 V from that of the stack with no layer, for an unknown cause. So the zero of these shifts is unsure by about that much, and those from the blank were mostly more negative than the measured ones.", "threshold_shift_of_all_cells_V": {"mean": -0.286, "standard_error": 0.068, "cells": 128, "mean_from_the_stack_with_no_layer": -0.021}, "r2SCAN": {"vacuum_step_hafnia_less_silica_eV": -2.684, "slab_gap_eV": 0.325, "highest_filled_state_shares": {"Si": 0.04, "O": 0.96, "Hf": 0.0, "Y": 0.0, "Zr": 0.0}, "lowest_empty_state_shares": {"Si": 0.01, "O": 0.42, "Hf": 0.23, "Y": 0.03, "Zr": 0.31}, "threshold_shift_V": 1.833, "largest_force_left_eV_per_angstrom": 0.326, "dopants": {"Y": {"effective_coordination_number": 6.06, "oxygen_bond_angstrom": 2.309, "share_of_its_oxygens_on_Si": 0.52, "share_of_its_oxygens_on_Hf": 0.62}, "Zr": {"effective_coordination_number": 5.13, "oxygen_bond_angstrom": 2.08, "share_of_its_oxygens_on_Si": 0.43, "share_of_its_oxygens_on_Hf": 0.71}}, "Si_O_Si_bridges": 40, "oxygens_on_one_Si": 16, "O_O_bonds": 0}, "structure_from_the_learned_potentials": {"cell_angstrom": [10.5, 10.5, 29.0], "elements": "Si O Si O O O O O O Si O O O O Si Si O Si O Si O O O O Si O Si Si O O Si O O Si Si Si O O O Si O Si O O O Si Si Si Si O O O O O O O O O O O Si Si O O Si O O Si O O O O O O O Hf Hf O O Hf O O O Hf O O Hf O Hf O O Hf O Hf O O Hf Hf O O Hf O O Hf O O O O Hf Hf Hf O O O O O Hf O Hf O O O O O O O O Hf Hf O O O Hf Hf Hf O O O O O O Hf Hf O Y O O Y O Zr O O Y O O O Zr O Zr Y O O O Zr O O", "tags": "0001010000110101000111100111100111110110010100100001100100011101111000111121211111212121212121111122121121212222111221222221121112212212122212221111111111111111111111", "positions_angstrom": [[9.522, 5.212, 6.446], [1.116, 10.161, 7.656], [8.882, 2.516, 6.439], [9.426, 8.865, 15.659], [2.77, 6.05, 5.614], [8.361, 7.373, 9.971], [8.828, 3.955, 5.662], [6.67, 3.954, 9.012], [2.35, 8.626, 5.731], [1.227, 9.735, 6.067], [5.899, 8.517, 12.647], [0.684, 7.943, 12.455], [7.623, 1.512, 6.172], [4.719, 7.957, 10.359], [9.323, 7.994, 6.386], [3.335, 4.413, 9.168], [2.025, 3.406, 5.351], [4.542, 7.228, 8.897], [2.175, 1.933, 7.402], [8.929, 9.963, 14.56], [6.66, 4.055, 13.065], [0.707, 1.828, 9.553], [2.45, 2.161, 11.522], [5.944, 7.46, 8.078], [6.15, 8.318, 6.698], [1.419, 5.589, 12.538], [2.755, 0.573, 11.233], [9.827, 7.866, 9.487], [2.747, 0.312, 9.628], [8.635, 5.38, 7.814], [1.447, 2.0, 5.944], [9.547, 9.841, 13.054], [6.005, 2.389, 11.032], [5.742, 2.799, 12.587], [8.12, 6.095, 10.912], [1.216, 2.91, 10.665], [1.71, 0.561, 5.224], [4.198, 3.089, 9.425], [4.16, 0.239, 11.892], [3.375, 7.465, 6.182], [9.518, 6.581, 5.603], [3.961, 7.755, 16.621], [7.717, 8.217, 6.278], [4.212, 5.726, 9.498], [3.365, 7.484, 7.807], [2.111, 4.739, 6.327], [0.329, 6.456, 11.777], [8.258, 4.146, 8.789], [6.875, 0.624, 7.338], [3.033, 4.495, 7.623], [9.944, 7.774, 7.892], [6.306, 1.5, 13.462], [6.614, 6.256, 11.417], [5.924, 9.937, 6.79], [8.842, 2.826, 8.037], [1.474, 10.33, 11.948], [4.935, 7.755, 5.727], [0.576, 4.932, 6.826], [10.242, 9.147, 5.697], [0.339, 6.732, 10.182], [0.157, 9.413, 11.92], [5.753, 2.678, 9.434], [5.98, 1.523, 8.33], [10.141, 9.214, 10.394], [5.362, 7.287, 11.729], [8.648, 4.681, 10.288], [9.765, 1.616, 17.784], [1.67, 0.915, 8.554], [10.326, 1.927, 6.067], [8.086, 10.448, 8.183], [1.936, 4.207, 9.986], [9.222, 6.148, 12.217], [3.384, 9.566, 14.236], [7.169, 8.989, 18.428], [1.562, 4.62, 23.772], [3.371, 1.965, 19.537], [8.567, 6.065, 22.242], [1.58, 1.032, 20.018], [8.577, 6.67, 20.038], [10.456, 7.373, 19.592], [6.689, 1.224, 17.672], [2.887, 3.658, 18.699], [6.81, 2.23, 21.766], [10.214, 0.542, 19.268], [1.555, 2.177, 23.709], [6.954, 6.031, 15.076], [3.31, 3.473, 23.348], [1.609, 6.29, 20.16], [6.812, 3.48, 23.352], [1.091, 7.235, 15.41], [5.065, 9.871, 23.768], [3.188, 7.592, 19.715], [10.309, 7.472, 21.751], [0.696, 8.601, 16.899], [8.464, 0.949, 20.134], [3.676, 0.75, 17.85], [6.941, 1.374, 15.588], [5.457, 10.158, 18.333], [6.815, 10.199, 21.955], [8.568, 9.877, 23.766], [3.03, 0.321, 15.834], [3.315, 4.944, 21.956], [9.902, 9.165, 18.597], [6.717, 7.443, 19.603], [10.311, 10.199, 21.945], [2.493, 4.921, 14.78], [3.31, 2.222, 21.76], [0.898, 3.622, 17.078], [5.065, 0.814, 22.246], [10.315, 8.726, 23.334], [1.562, 0.811, 22.234], [10.304, 2.226, 21.754], [0.078, 3.763, 14.59], [5.202, 0.852, 20.029], [7.714, 3.782, 18.659], [8.563, 2.184, 23.718], [5.065, 6.062, 22.245], [2.058, 1.897, 14.86], [3.316, 8.725, 23.338], [6.825, 7.478, 21.76], [3.318, 7.471, 21.756], [3.317, 10.195, 21.948], [5.059, 4.623, 23.776], [1.699, 8.638, 19.047], [4.886, 8.705, 19.616], [1.564, 7.429, 23.704], [6.757, 6.423, 17.86], [0.666, 5.296, 16.114], [6.932, 2.251, 19.562], [8.574, 7.434, 23.717], [6.814, 4.95, 21.963], [1.037, 0.139, 16.47], [8.563, 0.818, 22.24], [1.564, 6.057, 22.238], [7.416, 4.718, 16.959], [5.058, 2.18, 23.722], [5.178, 3.278, 19.639], [5.07, 7.43, 23.715], [8.564, 4.628, 23.773], [10.314, 4.944, 21.952], [5.012, 6.153, 20.056], [6.82, 8.727, 23.344], [10.31, 3.474, 23.344], [1.566, 9.871, 23.759], [7.333, 7.906, 16.262], [4.156, 6.958, 15.275], [7.27, 9.814, 14.76], [8.517, 4.67, 13.991], [9.158, 5.402, 16.068], [0.231, 2.082, 16.076], [0.336, 3.293, 11.945], [5.255, 8.725, 16.768], [2.531, 7.229, 13.773], [3.632, 6.716, 17.853], [7.58, 3.227, 15.544], [0.244, 6.698, 17.734], [5.174, 10.152, 13.478], [4.319, 6.444, 12.645], [1.908, 3.506, 13.459], [4.998, 5.064, 14.455], [5.015, 0.724, 15.461], [4.256, 3.278, 13.166], [9.04, 1.011, 15.078], [4.474, 4.762, 18.497], [5.344, 4.367, 16.735], [2.757, 8.844, 16.652]]}, "structure_after_r2SCAN": {"cell_angstrom": [10.5, 10.5, 29.0], "elements": "Si O Si O O O O O O Si O O O O Si Si O Si O Si O O O O Si O Si Si O O Si O O Si Si Si O O O Si O Si O O O Si Si Si Si O O O O O O O O O O O Si Si O O Si O O Si O O O O O O O Hf Hf O O Hf O O O Hf O O Hf O Hf O O Hf O Hf O O Hf Hf O O Hf O O Hf O O O O Hf Hf Hf O O O O O Hf O Hf O O O O O O O O Hf Hf O O O Hf Hf Hf O O O O O O Hf Hf O Y O O Y O Zr O O Y O O O Zr O Zr Y O O O Zr O O", "tags": "0001010000110101000111100111100111110110010100100001100100011101111000111121211111212121212121111122121121212222111221222221121112212212122212221111111111111111111111", "positions_angstrom": [[9.522, 5.212, 6.446], [1.116, 10.161, 7.656], [8.882, 2.516, 6.439], [9.702, 8.662, 15.35], [2.77, 6.05, 5.614], [8.558, 7.443, 10.074], [8.828, 3.955, 5.662], [6.67, 3.954, 9.012], [2.35, 8.626, 5.731], [1.227, 9.735, 6.067], [6.085, 8.394, 12.586], [0.966, 7.903, 12.317], [7.623, 1.512, 6.172], [4.786, 7.933, 10.369], [9.323, 7.994, 6.386], [3.341, 4.404, 9.164], [2.025, 3.406, 5.351], [4.542, 7.228, 8.897], [2.175, 1.933, 7.402], [9.212, 9.853, 14.351], [7.038, 3.931, 12.892], [0.721, 1.779, 9.598], [2.522, 2.169, 11.498], [5.944, 7.46, 8.078], [6.15, 8.318, 6.698], [1.643, 5.518, 12.447], [2.93, 0.6, 11.164], [9.985, 7.885, 9.457], [2.831, 0.351, 9.573], [8.635, 5.38, 7.814], [1.447, 2.0, 5.944], [9.768, 9.778, 12.843], [6.162, 2.274, 10.927], [6.07, 2.702, 12.465], [8.329, 6.092, 10.891], [1.213, 2.893, 10.669], [1.71, 0.561, 5.224], [4.229, 3.11, 9.486], [4.344, 0.271, 11.81], [3.375, 7.465, 6.182], [9.518, 6.581, 5.603], [4.314, 7.594, 16.469], [7.717, 8.217, 6.278], [4.184, 5.738, 9.511], [3.365, 7.484, 7.807], [2.111, 4.739, 6.327], [0.57, 6.41, 11.682], [8.258, 4.146, 8.789], [6.875, 0.624, 7.338], [3.033, 4.495, 7.623], [9.944, 7.774, 7.892], [6.675, 1.395, 13.287], [6.798, 6.193, 11.313], [5.924, 9.937, 6.79], [8.842, 2.826, 8.037], [1.729, 10.302, 11.941], [4.935, 7.755, 5.727], [0.576, 4.932, 6.826], [10.242, 9.147, 5.697], [0.504, 6.706, 10.092], [0.438, 9.372, 11.788], [5.778, 2.664, 9.395], [5.98, 1.523, 8.33], [10.452, 9.237, 10.263], [5.553, 7.192, 11.627], [8.759, 4.656, 10.261], [10.384, 1.344, 17.706], [1.67, 0.915, 8.554], [10.326, 1.927, 6.067], [8.086, 10.448, 8.183], [1.933, 4.172, 9.972], [9.471, 6.094, 12.162], [3.722, 9.404, 14.141], [7.699, 8.774, 18.108], [2.209, 4.389, 23.536], [3.995, 1.805, 19.33], [9.214, 5.834, 22.006], [2.218, 0.9, 19.811], [9.197, 6.486, 19.794], [11.102, 7.177, 19.389], [7.206, 1.036, 17.443], [3.516, 3.473, 18.452], [7.457, 1.999, 21.53], [10.895, 0.232, 19.131], [2.202, 1.946, 23.474], [7.359, 5.869, 14.902], [3.958, 3.242, 23.113], [2.263, 6.06, 19.906], [7.459, 3.248, 23.117], [1.404, 7.05, 15.076], [5.712, 9.64, 23.533], [3.714, 7.51, 19.552], [10.956, 7.241, 21.516], [0.944, 8.403, 16.47], [9.095, 0.694, 19.91], [4.2, 0.509, 17.7], [7.313, 1.257, 15.382], [6.011, 9.953, 18.158], [7.462, 9.968, 21.72], [9.215, 9.646, 23.531], [3.448, 0.123, 15.745], [3.962, 4.712, 21.721], [10.51, 8.89, 18.3], [7.32, 7.233, 19.358], [10.959, 9.968, 21.709], [2.897, 4.753, 14.672], [3.957, 1.991, 21.525], [1.325, 3.449, 16.951], [5.712, 0.583, 22.011], [10.962, 8.495, 23.099], [2.21, 0.58, 21.998], [10.951, 1.995, 21.519], [0.543, 3.49, 14.5], [5.83, 0.655, 19.82], [8.305, 3.573, 18.318], [9.21, 1.953, 23.482], [5.712, 5.831, 22.01], [2.525, 1.748, 14.794], [3.963, 8.494, 23.103], [7.472, 7.247, 21.524], [3.966, 7.24, 21.52], [3.964, 9.964, 21.712], [5.706, 4.392, 23.541], [2.154, 8.614, 19.506], [5.497, 8.499, 19.445], [2.212, 7.198, 23.469], [7.252, 6.218, 17.632], [1.151, 5.109, 15.949], [7.59, 2.052, 19.283], [9.222, 7.203, 23.481], [7.461, 4.719, 21.727], [1.42, -0.104, 16.19], [9.21, 0.587, 22.004], [2.211, 5.826, 22.002], [7.942, 4.572, 16.63], [5.705, 1.949, 23.487], [5.819, 3.073, 19.379], [5.717, 7.199, 23.479], [9.211, 4.397, 23.538], [10.961, 4.713, 21.717], [5.676, 5.946, 19.858], [7.467, 8.496, 23.109], [10.957, 3.243, 23.109], [2.213, 9.64, 23.524], [7.612, 7.736, 15.96], [4.479, 6.824, 15.106], [7.571, 9.726, 14.561], [9.103, 4.271, 13.609], [9.658, 5.239, 15.753], [0.67, 1.893, 15.962], [0.338, 3.253, 11.958], [5.587, 8.607, 16.577], [2.889, 7.181, 13.547], [4.159, 6.548, 17.718], [8.082, 3.053, 15.27], [0.948, 6.542, 17.504], [5.457, 10.112, 13.297], [4.576, 6.255, 12.512], [2.312, 3.346, 13.404], [5.408, 4.964, 14.292], [5.372, 0.629, 15.256], [4.601, 3.151, 13.089], [9.422, 0.844, 14.962], [5.091, 4.603, 18.293], [5.851, 4.167, 16.491], [3.057, 8.609, 16.634]]}, "run_times": ["melt and quench of 2 cells with the learned potential PET-MAD, 64 runs (166 atoms): 2,063 to 6,118 s each on 4 vCPUs (AMD EPYC, Intel Xeon).", "r²SCAN relaxation, 128 runs (166 atoms): 125 to 1,102 s each on 16 vCPUs (AMD EPYC, Intel Xeon).", "HSE06 single point, 4 runs (166 atoms): 423 to 1,475 s each on 16 vCPUs (AMD EPYC, Intel Xeon)."]}